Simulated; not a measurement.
{"formula": "CuNb13O33", "space_group": "C2/m", "property": "Seebeck coefficient against doping and temperature", "of": {"carriers": "electrons"}, "method": {"name": "Boltzmann equation at a constant relaxation time, on r²SCAN's bands with spin–orbit coupling", "program": "The DFT code and BoltzTraP2 26.3.1", "known_error": "In our only tests with gaps over 1 eV in r²SCAN, on three oxides and TiCoSb, whose gaps reach 2.2 eV, it fell short of all 14 measured coefficients, typically by a third. Our checks add no k-points between the lines that a note describes, so a value can occasionally be off by several times what they show, above all where many bands cross near an edge, as in a supercell."}, "notes": ["Each mass is that of one parabolic band with as many electrons and the same conductivity or Seebeck coefficient. Those are of the electrons alone, and count the undoped crystal's own among them.", "While one sign of carrier conducts, the coefficient depends on how the relaxation time changes with energy, and not on its length. The second set of values has scattering in proportion to the density of states, which in doped crystals missed measurements by more, nearly always falling short, and sometimes had the wrong sign.", "The highest power factor is sought among the dopings of 10¹⁷ to 10²¹ per cm³ that give the coefficient the carriers' own sign, and leave the Fermi level within 0.5 eV of the gap.", "Doping only moves the Fermi level in the static crystal's bands, which is crude at 10²¹ per cm³. Phonon drag and polarons are left out, and whether the crystal can be so doped or so heated isn't calculated.", "The remaining notes are on the crystal's structure and ground state.", "r²SCAN binds monovalent Cu in oxides too weakly against divalent Cu and the metal, by about 0.1 eV for each Cu atom in our test against measurement. So it makes Cu₂O unstable against CuO and Cu, though the real one is stable.", "r²SCAN puts Cu's and Ag's filled d levels too high, so such a compound's gap is typically 0.8 to 1.5 eV too narrow, and can close."], "caution": "Some of these results are doubtful; see the notes after them.", "structure": {"cell": {"a": 22.619, "b": 3.811, "c": 15.502, "beta": 91.55}, "sites": [["Cu", "2a", 0, 0, 0], ["Nb", "2c", 0, 0, 0.5], ["Nb", "4i", 0.0694, 0, 0.7285], ["Nb", "4i", 0.088, 0, 0.1805], ["Nb", "4i", 0.1389, 0, 0.9665], ["Nb", "4i", 0.156, 0, 0.4082], ["Nb", "4i", 0.2242, 0, 0.6384], ["Nb", "4i", 0.2927, 0, 0.8726], ["O", "2d", 0, 0.5, 0.5], ["O", "4i", 0.0125, 0, 0.2116], ["O", "4i", 0.0345, 0, 0.6198], ["O", "4i", 0.0731, 0, 0.0486], ["O", "4i", 0.0825, 0, 0.4531], ["O", "4i", 0.102, 0, 0.8649], ["O", "4i", 0.129, 0, 0.2896], ["O", "4i", 0.1526, 0, 0.6931], ["O", "4i", 0.1821, 0, 0.113], ["O", "4i", 0.1959, 0, 0.5267], ["O", "4i", 0.2235, 0, 0.9307], ["O", "4i", 0.2512, 0, 0.3624], ["O", "4i", 0.2664, 0, 0.7637], ["O", "4i", 0.3201, 0, 0.5989], ["O", "4i", 0.3456, 0, 0.0028], ["O", "4i", 0.3884, 0, 0.8336], ["O", "4i", 0.4294, 0, 0.2536]], "relaxed_in": "r²SCAN", "starting_structure": "a measured one from the Crystallography Open Database"}, "values": {"net_doping_per_cm3": [1e+18, 1e+19, 1e+20, 1e+21], "seebeck_coefficient_microvolt_per_K": {"300 K": [-522, -323, -125, -24], "600 K": [-576, -378, -180, -50], "900 K": [-546, -423, -229, -83]}, "seebeck_coefficient_with_scattering_by_density_of_states_microvolt_per_K": {"300 K": [-515, -316, -118, 53], "600 K": [-560, -361, -160, 38], "900 K": [-544, -391, -192, -6]}, "seebeck_coefficient_by_axis_microvolt_per_K": {"best conducting": {"300 K": [-530, -332, -136, -16], "600 K": [-588, -389, -192, -42], "900 K": [-540, -431, -236, -79]}, "second": {"300 K": [-503, -304, -98, -46], "600 K": [-539, -340, -135, -52], "900 K": [-554, -380, -183, -67]}, "third": {"300 K": [-523, -330, -188, -201], "600 K": [-883, -686, -489, -185], "900 K": [-823, -648, -441, -174]}}, "conductivity_over_relaxation_time_1e18_per_ohm_m_s": {"300 K": [0.03, 0.3, 2.9, 11], "600 K": [0.026, 0.25, 2.4, 11], "900 K": [0.027, 0.2, 1.8, 10]}, "conductivity_over_relaxation_time_by_axis_1e18_per_ohm_m_s": {"best conducting": {"300 K": [0.063, 0.63, 6.3, 30], "600 K": [0.057, 0.57, 5.5, 28], "900 K": [0.064, 0.46, 4.3, 25]}, "second": {"300 K": [0.028, 0.28, 2.4, 2.2], "600 K": [0.019, 0.19, 1.6, 3.1], "900 K": [0.016, 0.12, 1.0, 3.4]}, "third": {"300 K": [7e-05, 0.00068, 0.0063, 1.2], "600 K": [0.00023, 0.0024, 0.03, 1.5], "900 K": [0.00085, 0.0065, 0.073, 1.5]}}, "undoped_seebeck_coefficient_microvolt_per_K": {"600 K": -670, "900 K": -466}, "undoped_seebeck_coefficient_with_scattering_by_density_of_states_microvolt_per_K": {"600 K": -806, "900 K": -538}, "undoped_seebeck_coefficient_by_axis_microvolt_per_K": {"best conducting": {"600 K": -609, "900 K": -430}, "second": {"600 K": -886, "900 K": -610}, "third": {"600 K": -1236, "900 K": -882}}, "undoped_conductivity_over_relaxation_time_1e18_per_ohm_m_s": {"600 K": 0.00047, "900 K": 0.015}, "undoped_conductivity_over_relaxation_time_by_axis_1e18_per_ohm_m_s": {"best conducting": {"600 K": 0.0011, "900 K": 0.036}, "second": {"600 K": 0.0003, "900 K": 0.0079}, "third": {"600 K": 3.7e-06, "900 K": 0.00042}}, "undoped_carriers_of_each_sign_per_cm3": {"600 K": 1.6e+16, "900 K": 6.5e+17}, "fermi_level_above_the_conduction_band_bottom_eV": {"300 K": [-0.1, -0.04, 0.04, 0.26], "600 K": [-0.25, -0.13, 0.01, 0.24], "900 K": [-0.4, -0.24, -0.05, 0.21]}, "conductivity_mass_in_electron_masses": {"300 K": [0.93, 0.93, 0.97, 2.5], "600 K": [1.1, 1.1, 1.2, 2.6], "900 K": [1.4, 1.4, 1.6, 2.8]}, "seebeck_mass_in_electron_masses": {"300 K": [1.2, 1.2, 1.0, 0.8], "600 K": [0.95, 0.94, 0.87, 0.84], "900 K": [0.91, 0.9, 0.88, 0.96]}, "highest_power_factor_over_relaxation_time_1e10_W_per_m_K2_s": {"300 K": 5.1, "600 K": 7.7, "900 K": 10}, "doping_at_that_power_factor_per_cm3": {"300 K": 5e+19, "600 K": 1e+20, "900 K": 2e+20}, "seebeck_coefficient_at_that_power_factor_microvolt_per_K": {"300 K": -177, "600 K": -184, "900 K": -180}, "gap_of_these_bands_eV": 1.0}, "ground_state": {"method": "r²SCAN", "program": "dft", "energy_above_hull_meV_per_atom": 3, "magnetic_order": "none"}, "notes_on_the_results": {"notes": ["The undoped crystal's own electrons and holes change the coefficient by 10 μV/K or more up to 10¹⁸ per cm³ at 900 K, and the second set's often at heavier doping and lower temperature too. Those values hang on the gap, and on giving electrons and holes the same relaxation time. r²SCAN usually makes a gap too narrow. HSE06 gives these bands a gap of 1.95 eV.", "The bands have a gap of 1.00 eV, against a gap of 1.04 eV without spin–orbit coupling.", "The sums count the calculated bands' states within 1.2 eV of the band edges, with BoltzTraP2's limit on the Fermi function's argument (fd._FD_XMAX) set to 60. For the second set, our script finds the mean squared velocity at each energy in bins of 0.005 meV, on up to eight randomly shifted k-meshes.", "BoltzTraP2 interpolated the bands from 286 k-points that symmetry leaves distinct, and misses further points near the edges by about 1 meV. The crystal's lattice planes lie up to 15.5 Å apart, so each k-point near a band edge was put on a line of 16 across the zone, at right angles to those planes. As a check, the sums were repeated with lines of half as many, and with a Fourier series that is smoother from one line to the next, each time with other random shifts. That changes the given tables of Seebeck coefficients and conductivities by 5% or less, with a coefficient's size taken as at least 86 μV/K and at most 500.", "The undoped values hang on the gap, and the coefficient above all on the assumption that electrons and holes have the same relaxation time. At 600 K they hold only for a perfect crystal, since a real one's defects can outnumber so few carriers. At 300 K so few carriers cross the gap that they aren't given.", "The values without an axis are for grains of all orientations side by side. In so low a symmetry the axes are the conductivity's principal ones, which are found anew at each doping and temperature. It can conduct under 5% as well along the third as it does at best, so the coefficient there is of little use, and a few carriers of the other sign can set it."]}, "run_times": {"this_property": ["r²SCAN+SOC single point with band energies, 2 runs (47 atoms, 20 k-points): 1.8 min (bands at 28 k-points) and 2.1 min (bands at 58 k-points) on 16 vCPUs (AMD EPYC).", "r²SCAN+SOC single point with band energies, 3 runs (47 atoms, 20 k-points, bands at 82 k-points): 2.6 to 6.0 min each on 16 vCPUs (Intel Xeon), summing to 15 min.", "BoltzTraP2, band interpolation and Boltzmann transport, 3 runs (47 atoms, 15 bands): from 6 s (150 irreducible k-points) to 12 s (286 irreducible k-points) on 4 vCPUs (Intel Xeon), summing to 29 s.", "Together these used 5.0 vCPU-hours."]}}